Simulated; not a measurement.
{"formula": "Y8SiTe4S3", "space_group": "R-3m", "property": "optical response and colour of a metal", "method": {"name": "r²SCAN+rVV10", "program": "dft", "known_error": "In our tests on 21 metals, its reflectance near 633 nm missed the measured one by 4 percentage points in the median, but by 19 to 28 in copper, TiN and AuAl₂, and in an earlier test by 38 in VN."}, "notes": ["The spectrum is that of independent particles, without local fields or spin–orbit coupling. The free electrons' damping isn't calculated, but taken as 0.1 eV. The transitions between bands are smeared by 0.1 eV, and their lifetimes, which would smooth peaks and dips, are left out.", "A reflectance is a flat surface's at normal incidence, and the colour is that of its mirror reflection in daylight. They and ε are means over polarisations. The film is free-standing and has that mean ε, and the sunlight is AM1.5G. The sphere is far smaller than the wavelength, and a value for a range is a mean over photon energy.", "The lowest plasmon is taken as the first energy at which ε₁ rises through zero with an ε₂ under 2, or under 5 if that zero is sharp. The strongest peak of energy loss can lie far higher. Over 8 eV ε₁ often grazes zero, so the plasmon can be many eV wide, and another zero could have counted. Its energy hasn't been tested against measurement."], "structure": {"cell": {"a": 8.181, "c": 20.987}, "sites": [["Y", "6c", 0, 0, 0.2647], ["Y", "18h", 0.1662, 0.8338, 0.0699], ["Si", "3a", 0, 0, 0], ["Te", "3b", 0, 0, 0.5], ["Te", "9d", 0.5, 0, 0.5], ["S", "9e", 0.5, 0, 0]], "relaxed_in": "r²SCAN+rVV10", "starting_structure": "a calculated one from the Alexandria database"}, "values": {"unscreened_plasma_energy_of_free_electrons_eV": 3.18, "least_unscreened_plasma_energy_over_polarisations_eV": 2.09, "polarisation_of_plasmon_and_onset": "across c", "lowest_plasmon_eV": 16.49, "interband_onset_eV": null, "reflectance_percent": {"450 nm": 29, "550 nm": 32, "633 nm": 40, "650 nm": 42}, "permittivity_at_633_nm": {"ε1": 0.19, "ε2": 11}, "interband_ε2": {"0.5 eV": 39, "0.75 eV": 29, "1 eV": 9.1, "1.25 eV": 4.7, "1.5 eV": 5.5, "2 eV": 9.9, "3 eV": 5.8, "5 eV": 7.9}, "colour_CIELAB": {"L*": 64, "a*": 5, "b*": 6, "C*": 8}, "sunlight_absorbed_by_an_opaque_piece_percent": 55, "daylight_through_a_10_nm_film_percent": 47, "width_of_hyperbolic_range_eV": 0.67, "absorption_of_a_small_sphere_in_water_um2_per_um3": {"400 to 700 nm": 21, "700 to 1350 nm": 12}, "mean_interband_ε2_from_800_to_2500_nm": 16}, "ground_state": {"method": "r²SCAN+rVV10", "program": "dft", "energy_above_hull_meV_per_atom": 20, "magnetic_order": "none"}, "notes_on_the_results": {"notes": ["The free electrons' plasma energy is 3.18 eV (3.6 across c and 2.1 along c). The plasmon is given for light polarised across c, where the crystal conducts best. That polarisation's ε₁ first rises through zero at 1.67 eV, but with an ε₂ of 5.4 that is too damped to count as a plasmon. The lowest zero that is sharp, or has little loss, is the plasmon at 16.49 eV.", "Up to 8 eV, the mean ε₂ of the transitions between bands has local peaks of 43 at 0.6 eV, 14 at 1.8 eV and 8.3 at 5.3 eV. For light polarised across c, the ε₂ of the transitions between bands is already over 1 at 0.3 eV, the lowest energy that is looked at, so no onset is given. A clear window, in which it stays under 1 just above the plasmon, is looked for only where the plasmon lies under 5 eV.", "At 633 nm, by axis, ε is 0.17 + 6.0i across c and 0.23 + 21i along c. Depending on the polarisation, it reflects 33% across c and 55% along c, a contrast of 21 points by the unrounded values.", "Between 0.5 and 5 eV, a small sphere of it in water absorbs with its most prominent peak at 1.50 eV, where its cross-section for each volume is 25 μm² per μm³ and ε is −3.3 + 4.4i for the polarisation that absorbs most. By 5 eV that cross-section has risen further, to 38. The sphere's plasmon needs ε₁ near −3.5 and a small ε₂.", "From 0.78 eV to 1.45 eV the crystal is hyperbolic: ε₁ is negative for one polarisation and positive for another, and in both larger in size than ε₂. The loss matters least at 1.12 eV, where ε is −17 + 8.8i across c and 13 + 3.2i along c. Its lower end is set by the positive ε₁, and just beyond it ε is 6.1 + 6.2i along c. Its upper end is set by the negative ε₁, and just beyond it ε is −4.4 + 4.4i across c."]}, "run_times": {"this_property": ["r²SCAN+rVV10 single point with independent-particle optics (16 atoms, 196 k-points, 240 bands, k·p interpolation between the k-points): 79 s on 16 vCPUs (Intel Xeon)."]}}